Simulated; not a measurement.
{"defect": "interstitial F", "place": "1.1 Å into the amorphous SiO₂ from interface 2, strained Si₀.₇₅Ge₀.₂₅(001) under SiO₂", "stack": "SiO₂ on strained Si₀.₇₅Ge₀.₂₅(001)", "series": ["an interstitial at one place by the interface (at atom O205) in a stack of SiO₂ on strained Si₀.₇₅Ge₀.₂₅(001), by its element"], "model": "The clean cell has 208 atoms and is 10.9 × 10.9 Å in the plane. It repeats 18 Å of Si₀.₇₅Ge₀.₂₅ and 12 Å of amorphous SiO₂, with no vacuum. In the plane the Si₀.₇₅Ge₀.₂₅ has r²SCAN's lattice constant of Si (a = 5.444 Å). The alloy is ordered, but its atoms that bond to the film's anions are all Si, and so are those that bear H. Its band edges are those of a 16-atom cell of another order, which in r²SCAN lay within 0.06 eV (about 10% of the gap) of the mean of six random 64-atom ones. The film is one small, fully bonded network of about 2.2 g/cm³, which stands in for the glass. The channel's atoms with one, two and three bonds to O number 2, 5 and 2 at interface 1, and 2, 5 and 0 at interface 2. The cell has the bonds of a model of SiO₂ on Si(001). That is one of 48 networks that were annealed by switching bonds under a model of springs, with six H atoms on chosen sorts of site. The learned potential PET-MAD relaxed the lowest, and r²SCAN chose among eight for a low energy, a clean gap, a small field in the channel and a usual density. The cell was aged until 47 anneals and pushes with PET-MAD proposed nothing that r²SCAN put 0.01 eV lower. r²SCAN then relaxed its atoms and its period. A real interface has many local structures, and this is only one. The disorder of so small a cell leaves a built-in field of about 0.5 V/nm in the film, in HSE06, which shifts its levels with depth. The alloy's order has two planes of pure Si and two of half Ge in turn, which a trend with depth will follow. The three planes beside interface 2 have no Ge.", "method": "Plane-wave PAW DFT in our DFT code, with waves that fade out about a cutoff of 510 eV and end at 561, the one k-point (¼, ¼, ¼) and 0.01 eV of Gaussian smearing. The meta-GGA r²SCAN and the screened hybrid HSE06 each relaxed all the atoms, at a fixed lattice. The learned potential PET-MAD, which knows no charge, relaxed 82 starts near this site and proposed 30 forms. Rough neutral single points, and then the relaxed states' orbitals, suggested which charges could be stable with the Fermi level between about -1.6 and 2.5 eV on HSE06's scale below. No charge past ±4 was tried, nor past ±2 in a cell that differs from the clean one only by an O atom or an added H. r²SCAN relaxed the likeliest forms, and some that were built by rule, with the charge +1, 0 or −1. In each charge that it held, it also relaxed any new form among the lowest two that another learned potential found from those forms and 32 or more distortions. That search had two rounds, whose starts and forms are counted together, repeats included. The second had more and other distortions, and handed up to twice as many forms to r²SCAN. HSE06 relaxed the lowest of them and further starts, with the charge +1, 0 or −1. Each charge's lowest state was then solved again, in every functional, with a free spin and a search for lower electronic states. A charge counts only if it stays at the defect. Its periodic images are removed by this study's own solution of Komsa and Pasquarello's model, with a Gaussian charge and a fitted dipole between layers of calculated permittivity, lined up at the far atoms. As a check, HSE06 relaxed each state again in a cell of twice the area, without that search. A layer's band edges are calculated apart, in the same functional on a k-mesh, and lined up by the potential at its inner atoms. They are the bulk material's, and lack a thin layer's confinement, though a monolayer's are those of the lone sheet. A crystal's have r²SCAN's shift from spin–orbit coupling, which nothing else has, and a glass's lie in the tails of its bands. No energy has vibrations or temperature.", "known_errors": "Against 10 measured levels of dangling bonds at Si and SiC under SiO₂, HSE06 was 0.58 eV off on average (28% of the gap). That failed our check, as it did no better between like cases than predicting no change. On Si its +1/0 levels were on average 0.31 eV too low (28%), and its 0/−1 levels 0.13 eV too high (12%). On SiC those of a C adatom over a second-layer C, which may not be the measured centre, were 2.01 eV too high (62%). Against 46 measured levels of main-group defects in bulk crystals, placed in the middle of such stacks' channels, HSE06 gave a value for 43, and was 0.13 eV off on average (7% of the gap). That missed our marks, but beat predicting no change between like cases. Against 24 measured levels of transition metals placed likewise, HSE06 was 0.18 eV off on average (13% of the gap). That passed our check. Against 9 measured levels in insulators, which are less surely assigned, HSE06 gave a value for 7, and was 0.54 eV off on average (8% of the insulator's calculated gap), mostly too low. That missed our marks, but beat predicting no change between like cases. Against 36 measured valence offsets at insulators, HSE06 was 0.73 eV off on average (36% of their size), mostly too low. That missed our marks, but beat predicting no change between like cases. HSE06's isotropic hyperfine couplings were a median of 22% from 9 measured ones. That missed our marks, but beat predicting no change between like cases. A 4×4 k-mesh moved r²SCAN's formation energies of seven defects by up to 0.03 eV (about 1%) in a stack on Si that is 12 Å wide, and a Si vacancy's by 0.18 eV (about 5%) in one of 11 Å. The search for forms had one round unless the method says two, and it can miss a lower one, above all in a glass. After one round, a harder search put some charge over 0.1 eV lower in r²SCAN in 18 of 70 random defects, by 0.55 eV on average (19% of those formation energies) and up to 1.3. After two, a third round did so in 8 of 50 others, by 0.47 eV on average (23% of those formation energies) and up to 1.0. A state with fewer than two unpaired electrons had our DFT code's light search for lower electronic states, and its standard one lowered none of 180 such states. In 139 defects, VASP's r²SCAN levels on the same structures differed by 0.02 eV on average (0.8% of the first layer's HSE06 gap).", "notes": ["In HSE06's charge 0 the defect's rebonding has left Si15 short of a bond, about 5 Å away and 2.1 Å into the Si₀.₇₅Ge₀.₂₅ from interface 2, strained Si₀.₇₅Ge₀.₂₅(001) under SiO₂. In charge 0 an unpaired electron is centred there. A carrier on such an atom counts as staying at the defect, but the place given and the model of the images don't follow it there. ", "The defect may have further levels in its own layer's wider gap, since a charge whose orbital lies in the bands of Si₀.₇₅Ge₀.₂₅ can't be kept on it here.", "In charge +1 it lies 1.1 Å into the Si₀.₇₅Ge₀.₂₅ from interface 2, strained Si₀.₇₅Ge₀.₂₅(001) under SiO₂."], "conventions": "Edges, levels and orbitals count from each functional's own valence edge of Si₀.₇₅Ge₀.₂₅, where that layer comes nearest to the defect. A formation energy has the Fermi level there, and exchanges atoms with F₂ molecules. Atoms keep their numbers in the clean stack. The near atoms' places count from the defect's centre, with z across the layers. Each is at its periodic image nearest that, so a bond may cross the cell's edge. An IAO charge is an atom's charge in our DFT code's intrinsic atomic orbitals. A distortion includes any shift of whole layers against each other, which so small a cell can exaggerate.", "band_edges_eV": {"HSE06": {"Si₀.₇₅Ge₀.₂₅": {"valence": 0.0, "conduction": 0.91}, "amorphous SiO₂": {"valence": -4.32, "conduction": 3.15}}, "HISS": {"Si₀.₇₅Ge₀.₂₅": {"valence": 0.0, "conduction": 1.17}, "amorphous SiO₂": {"valence": -4.84, "conduction": 3.7}}, "TASK": {"Si₀.₇₅Ge₀.₂₅": {"valence": 0.0, "conduction": 0.84}, "amorphous SiO₂": {"valence": -4.07, "conduction": 4.43}}, "r²SCAN": {"Si₀.₇₅Ge₀.₂₅": {"valence": 0.0, "conduction": 0.57}, "amorphous SiO₂": {"valence": -3.7, "conduction": 2.66}}, "G₀W₀ from HSE06, in the bulk crystal, on HSE06's scale, with no like correction to the defect's levels": {"known_error": "G₀W₀'s edges aren't shown to be better than the hybrids'. It has no vertex terms or vibrations, its gap of Si is 1.41 eV, or 26% over the 1.12 measured at room temperature, and a start from r²SCAN made seven crystals' gaps 6 to 15% narrower.", "Si₀.₇₅Ge₀.₂₅": {"valence": -0.55, "conduction": 0.63}}}, "lowest held charges as the Fermi level rises through the gap of Si₀.₇₅Ge₀.₂₅": {"HSE06": ["+1", "0", "−1"], "HISS": ["+1", "0", "−1"], "TASK": ["0", "−1"], "r²SCAN": ["0", "−1"]}, "charge_transition_levels": [{"charges": "+1/0", "eV": {"HSE06": 0.32, "HISS": 0.51, "TASK": -0.12, "r²SCAN": -0.06}, "against Si₀.₇₅Ge₀.₂₅": {"in the gap": ["HSE06", "HISS"], "under the valence edge": ["TASK", "r²SCAN"]}, "in_HSE06": {"both_charges_can_be_the_lowest": true, "mass_weighted_distortion_angstrom_root_u": 13.2, "note": "The two charges differ in their bonds, so the distortion and any relaxation energy include that rebonding, which may have a barrier.", "from the edges of Si₀.₇₅Ge₀.₂₅, eV": {"over_valence": 0.32, "under_conduction": 0.6}, "from the edges of amorphous SiO₂, eV": {"over_valence": 4.64, "under_conduction": 2.84}, "eV in a cell of twice the area": 0.25}}, {"charges": "0/−1", "eV": {"HSE06": 0.54, "HISS": 0.84, "TASK": 0.33, "r²SCAN": 0.36}, "against Si₀.₇₅Ge₀.₂₅": {"in the gap": ["HSE06", "HISS", "TASK", "r²SCAN"]}, "in_HSE06": {"both_charges_can_be_the_lowest": true, "mass_weighted_distortion_angstrom_root_u": 7.8, "note": "The two charges differ in their bonds, so the distortion and any relaxation energy include that rebonding, which may have a barrier.", "from the edges of Si₀.₇₅Ge₀.₂₅, eV": {"over_valence": 0.54, "under_conduction": 0.37}, "from the edges of amorphous SiO₂, eV": {"over_valence": 4.86, "under_conduction": 2.61}, "at the fixed atoms of charge 0": {"vertical_level_eV": 0.89, "relaxation_energy_eV": 0.35}, "eV in a cell of twice the area": 0.47}}], "U = E(q+1) + E(q−1) − 2E(q), in eV, by q": {"0": {"HSE06": 0.23, "HISS": 0.33, "TASK": 0.45, "r²SCAN": 0.42}}, "charge_states": [{"charge": "+1", "formation_energy_eV": {"HSE06": -3.04, "HISS": -3.43, "r²SCAN": -2.98}, "in_HSE06": {"net_spin_moment_mu_B": 0, "atoms": [{"atom": "F209", "bonds_angstrom": {"Si4": 1.722, "Si10": 1.802}, "bond_angles_degrees": [152.7], "iao_charge": -0.46}, {"atom": "Si4", "bonds_angstrom": {"O161": 1.603, "O205": 1.609, "F209": 1.722, "Si15": 2.337}, "bond_angles_degrees": [94.4, 102.5, 102.8, 115.1, 115.4, 121.0], "iao_charge": 1.46, "iao_charge_in_the_clean_stack": 1.08}, {"atom": "Si10", "bonds_angstrom": {"F209": 1.802, "Si1": 2.327, "Si18": 2.335, "Si19": 2.343}, "bond_angles_degrees": [97.5, 100.0, 104.2, 111.1, 117.4, 121.7], "iao_charge": 0.39, "iao_charge_in_the_clean_stack": -0.15}], "new_bonds_angstrom": {"Si4–F209": 1.72, "Si10–F209": 1.8}, "broken_bonds_angstrom": {"Si4–Si10": 3.42}, "largest_move_of_a_host_atom_angstrom": {"within 5 Å": 0.56, "beyond": 0.15}, "included_correction_for_periodic_images_eV": 0.05, "near_atoms_angstrom": {"O161": [2.17, -0.74, 0.16], "O154": [-2.08, 0.71, 0.92], "F209": [0.99, -0.07, 2.19], "O199": [-1.98, -0.66, -1.34], "Si4": [1.6, -1.5, 1.45], "O205": [0.26, -2.36, 1.2], "Si112": [-0.95, -1.18, -2.5], "O151": [0.15, -2.23, -1.89], "O202": [2.2, 1.62, -1.13], "Si129": [-2.94, 0.18, -0.36], "Si1": [-1.43, 1.88, 1.85], "H113": [-0.26, -0.02, -3.06], "H111": [-0.79, 2.86, 0.98], "Si120": [3.11, 0.44, -0.5], "O178": [0.0, 2.86, -1.56], "Si10": [-0.04, 0.81, 3.38], "Si133": [1.45, 3.03, -0.89], "Si19": [-1.18, -0.9, 4.51], "Si15": [3.05, -2.35, 3.08], "Si18": [1.61, 1.97, 4.56]}}, "change of HSE06's formation energy in a cell of twice the area, eV": 0.14, "higher_forms_without_the_electronic_search": {"HSE06": [{"eV_higher": 0.29, "net_spin_moment_mu_B": 0, "new_bonds_angstrom": {"Si4–F209": 1.6}, "broken_bonds_angstrom": {"Si4–Si15": 3.71}}], "r²SCAN": [{"eV_higher": 0.03, "net_spin_moment_mu_B": 0, "new_bonds_angstrom": {"Si4–F209": 1.6}, "broken_bonds_angstrom": {"Si4–Si15": 3.61}}, {"eV_higher": 0.08, "net_spin_moment_mu_B": 0, "new_bonds_angstrom": {"Si1–F209": 1.6}, "broken_bonds_angstrom": {"Si1–Si9": 3.23}}, {"eV_higher": 1.42, "net_spin_moment_mu_B": 0, "new_bonds_angstrom": {"Si1–F209": 1.9, "Si11–O154": 1.64, "Si19–O154": 1.64, "Si129–F209": 1.71}, "broken_bonds_angstrom": {"Si1–O154": 3.37, "Si11–Si19": 3.1, "Si129–O154": 4.23}}]}}, {"charge": "0", "formation_energy_eV": {"HSE06": -2.72, "HISS": -2.93, "r²SCAN": -3.04}, "in_HSE06": {"net_spin_moment_mu_B": 1, "atoms": [{"atom": "F209", "bonds_angstrom": {"Si4": 1.605}, "iao_charge": -0.54}, {"atom": "Si15", "bonds_angstrom": {"Si23": 2.312, "Si7": 2.331, "Si20": 2.345}, "bond_angles_degrees": [97.7, 113.4, 123.9], "iao_charge": -0.05, "iao_charge_in_the_clean_stack": -0.1}, {"atom": "Si4", "bonds_angstrom": {"F209": 1.605, "O161": 1.628, "O205": 1.631, "Si10": 2.355}, "bond_angles_degrees": [98.5, 101.7, 105.7, 112.1, 116.7, 118.8], "iao_charge": 1.48, "iao_charge_in_the_clean_stack": 1.08}], "new_bonds_angstrom": {"Si4–F209": 1.61}, "broken_bonds_angstrom": {"Si4–Si15": 3.42}, "largest_move_of_a_host_atom_angstrom": {"within 5 Å": 0.88, "beyond": 0.18}, "hirshfeld_spins": {"Si15": 0.48}, "hyperfine_couplings_MHz": [{"atom": "Si15", "isotope": "Si-29", "isotropic": -240.1, "principal_values": [-368.8, -176.9, -174.6]}, {"atom": "Si20", "isotope": "Si-29", "isotropic": -11.8, "principal_values": [-18.2, -9.9, -7.1]}, {"atom": "Ge31", "isotope": "Ge-73", "isotropic": -12.0, "principal_values": [-16.8, -9.8, -9.5]}, {"atom": "Si4", "isotope": "Si-29", "isotropic": -11.1, "principal_values": [-14.8, -9.2, -9.2]}], "localised_orbitals": [{"eV": 0.99, "spin": "down", "filling": 0.0, "share_on_the_near_atoms": 0.57, "largest_shares": {"Si15": 0.34}}], "included_correction_for_periodic_images_eV": 0.0, "near_atoms_angstrom": {"F209": [0.0, 0.0, 0.0], "Si4": [0.81, -0.74, 1.17], "O161": [2.32, -0.55, 0.58], "O205": [0.23, -2.26, 1.22], "O199": [-2.16, -0.7, -1.35], "O154": [-2.37, 0.68, 1.02], "Si112": [-1.04, -1.17, -2.43], "O151": [0.07, -2.23, -1.85], "Si1": [-1.42, 1.75, 1.83], "H111": [-0.86, 2.66, 0.82], "O202": [2.21, 1.65, -1.04], "H113": [-0.36, 0.02, -2.95], "Si10": [0.17, 0.51, 3.06], "Si129": [-3.09, 0.15, -0.33], "Si120": [3.14, 0.49, -0.38], "O178": [0.0, 2.88, -1.59], "Si133": [1.43, 3.05, -0.85], "Si15": [3.08, -2.26, 3.23], "Si20": [1.6, -3.65, 4.39], "Si7": [4.84, -3.05, 1.91], "Si23": [4.32, -0.88, 4.6]}}, "change of HSE06's formation energy in a cell of twice the area, eV": 0.08, "higher_forms_without_the_electronic_search": {"r²SCAN": [{"eV_higher": 0.43, "net_spin_moment_mu_B": 1, "new_bonds_angstrom": {"Si3–F209": 1.6}, "broken_bonds_angstrom": {"Si3–Si12": 3.22}}, {"eV_higher": 0.76, "net_spin_moment_mu_B": 1, "new_bonds_angstrom": {"Si4–F209": 1.62}, "broken_bonds_angstrom": {"Si4–Si10": 3.72}}]}}, {"charge": "−1", "formation_energy_eV": {"HSE06": -2.18, "HISS": -2.09, "r²SCAN": -2.69}, "in_HSE06": {"net_spin_moment_mu_B": 0, "atoms": [{"atom": "F209", "bonds_angstrom": {"Si1": 1.675}, "iao_charge": -0.6}], "new_bonds_angstrom": {"Si1–F209": 1.68}, "largest_move_of_a_host_atom_angstrom": {"within 5 Å": 0.51, "beyond": 0.13}, "included_correction_for_periodic_images_eV": 0.04, "near_atoms_angstrom": {"F209": [-0.11, 0.94, 0.19], "O161": [2.17, -0.53, 0.48], "Si1": [-1.07, 1.59, 1.4], "Si4": [1.41, -1.16, 1.8], "O199": [-2.12, -0.72, -1.32], "O205": [0.27, -2.27, 1.31], "O154": [-2.4, 0.68, 1.01], "Si112": [-1.01, -1.16, -2.41], "O151": [0.09, -2.23, -1.83], "H113": [-0.32, 0.03, -2.92], "O202": [2.26, 1.69, -1.1], "Si10": [0.24, 0.49, 3.04], "Si129": [-3.09, 0.12, -0.32], "Si120": [3.08, 0.49, -0.37], "H111": [-1.12, 2.93, 0.78], "O178": [0.05, 2.93, -1.66], "Si133": [1.44, 3.06, -0.86]}}, "change of HSE06's formation energy in a cell of twice the area, eV": 0.0, "higher_forms_without_the_electronic_search": {"r²SCAN": [{"eV_higher": 0.29, "net_spin_moment_mu_B": 0, "new_bonds_angstrom": {"Si3–F209": 1.67}}, {"eV_higher": 0.81, "net_spin_moment_mu_B": 0, "new_bonds_angstrom": {"Si11–F209": 1.83}}, {"eV_higher": 1.26, "net_spin_moment_mu_B": 0, "new_bonds_angstrom": {"Si4–F209": 1.6}, "broken_bonds_angstrom": {"Si4–Si10": 3.94}}]}}], "agreement_of_the_functionals": {"formation_energies_of_one_sign": "3 of 3"}, "run_times": ["r²SCAN relaxation in our DFT code (208 atoms): 37 s on 16 vCPUs (AMD EPYC).", "search of the defect's forms with the learned potential PET-MAD, 2 runs (209 atoms): 342 to 400 s each on 16 vCPUs (AMD EPYC, Intel Xeon).", "r²SCAN single point with a search for lower states in our DFT code (208 atoms): 97 s on 16 vCPUs (AMD EPYC).", "r²SCAN rough single points on the proposed forms in our DFT code, 8 runs (209 atoms): 69 to 101 s each on 16 vCPUs (AMD EPYC 9755, Intel Xeon 6975P-C).", "r²SCAN relaxation in our DFT code, 22 runs (208 to 209 atoms): 10 to 22 s each on one H100.", "relaxations with a learned potential, and not DFT, 5 runs (209 atoms): 8 to 12 s each on one shared H100.", "r²SCAN single point with a search for lower states in our DFT code, 4 runs (209 atoms): 11 to 18 s each on one H100.", "HSE06 relaxation in our DFT code (208 atoms): 221 s on 16 vCPUs (AMD EPYC).", "HSE06 single point with a search for lower states in our DFT code, 6 runs (208 to 209 atoms): 29 to 70 s each on one H100.", "HSE06 relaxation in our DFT code, 9 runs (209 to 417 atoms): 14 to 52 s each on one H100.", "HISS single point with a search for lower states in our DFT code, 3 runs (209 atoms): 45 s each on one H100.", "HISS single point with a search for lower states in our DFT code (208 atoms): 58 s on one H200.", "TASK single point with a search for lower states in our DFT code, 3 runs (209 atoms): 11 to 13 s each on one H100.", "TASK single point with a search for lower states in our DFT code (208 atoms): 91 s on 16 vCPUs (AMD EPYC).", "HSE06 relaxation in our DFT code (416 atoms): 40 s on one H200."]}